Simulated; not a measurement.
{"formula": "HfAg", "space_group": "P4/nmm", "property": "relaxed structure and ground state", "method": {"name": "AM05", "program": "VASP 6.6.1", "in_general": "The crystal is relaxed with density functional theory in VASP, a plane-wave PAW code, using AM05, a GGA functional, with spin. DFT starts from a learned potential's guess (PET-MAD or PET-OMat) where that lies near the starting structure, and from the starting structure too where the guess goes far. A few collinear magnetic orders are tried wherever a moment survives, and the relaxation keeps the starting symmetry unless such an order lowers it. All this is at 0 K, for perfectly ordered crystals, without zero-point energy, spin–orbit coupling, a Hubbard U or long-range dispersion forces. VASP gives the energies, forces and stresses, and our own optimiser moves the atoms and the cell, with the stress corrected for the finite cutoff."}, "structure": {"origin_choice": 2, "cell": {"a": 3.393, "c": 6.521}, "sites": [["Hf", "2c", 0.25, 0.25, 0.1418], ["Ag", "2c", 0.25, 0.25, 0.6149]], "relaxed_in": "AM05", "starting_structure": "a calculated one from the Materials Project", "before_relaxation": {"space_group": "P4/nmm", "origin_choice": 2, "cell": {"a": 3.422, "c": 6.572}, "sites": [["Hf", "2c", 0.25, 0.25, 0.1415], ["Ag", "2c", 0.25, 0.25, 0.6159]]}}, "values": {"volume_Å3_per_atom": 18.77, "density_g_per_cm3": 12.67, "formation_energy_eV_per_atom": -0.147, "band_gap_eV": 0.0, "magnetic_order": "none"}, "notes_on_the_results": {"notes": ["Relaxed HfAg: space group P4/nmm, 4 atoms in the primitive cell, 18.77 Å³ per atom, 12.67 g/cm³", "Neighbours: Hf has 6 Ag (4 at 2.88, 1 at 3.09 and 1 at 3.44 Å) and 8 Hf (4 at 3.03 and 4 at 3.39 Å). Ag has 4 Ag at 2.83 Å and 6 Hf (4 at 2.88, 1 at 3.09 and 1 at 3.44 Å) [4 more Ag at 3.39 Å].", "Formation energy: −0.147 eV per atom, from hcp Hf (space group P6_3/mmc) and fcc Ag (space group Fm-3m).", "Magnetism: no moments. No lower state came from starting with parallel or opposed spins.", "Band gap (AM05): none, so it is a metal. The density of states at the Fermi level, averaged over about 0.1 eV, is 0.52 per eV per atom."]}, "run_times": {"this_calculation": ["VASP, AM05 single point, 10 runs (light settings): from 12 s (4 atoms, 300 k-points) to 84 s (8 atoms, 150 k-points, spin-polarised) on 16 vCPUs, summing to 6.7 min.", "The learned potential PET-OMat, finite-difference Hessian to precondition DFT's relaxation, 2 runs (4 atoms): 10 to 13 s each on 4 vCPUs (AMD EPYC).", "VASP, AM05 relaxation, 2 runs (4 atoms, 3 steps): 58 s (294 k-points) and 99 s (1,440 k-points) on 16 vCPUs.", "VASP, AM05 single point with band energies (4 atoms, 576 k-points, bands at 158 k-points): 38 s on 16 vCPUs (AMD EPYC).", "Together these used 2.7 vCPU-hours."]}}